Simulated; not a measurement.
{"formula": "Cs2ThTe3", "space_group": "C2/m", "property": "band gap", "method": {"name": "HSE06, without phonons or spin–orbit coupling, but for the values that name the coupling", "program": "dft", "known_error": "In our tests on 150 semiconductors to which it gave 1 to 4 eV, HSE06 missed the measured gap by 0.3 eV on average, and was up to about 1 eV too narrow in ionic ones."}, "notes": ["The change that spin–orbit coupling makes to the gap is from HSE06 made self-consistent with it.", "In our tests on 16 gaps under 4 eV, HSE06 with the coupling was 0.2 eV narrower than measured on average, and it can be 1 eV narrower in an ionic crystal.", "Coordinates of k are in the reciprocal axes of the conventional cell."], "structure": {"cell": {"a": 8.427, "b": 14.518, "c": 9.257, "beta": 107.7}, "sites": [["Cs", "2a", 0, 0, 0], ["Cs", "2d", 0, 0.5, 0.5], ["Cs", "4g", 0, 0.3529, 0], ["Th", "4h", 0, 0.1687, 0.5], ["Te", "4i", 0.1848, 0, 0.6958], ["Te", "8j", 0.2379, 0.1919, 0.2944]], "relaxed_in": "r²SCAN+rVV10", "starting_structure": "a calculated one, made by putting other elements into a structure from the Materials Project or the Crystallography Open Database and relaxing it with the learned potential PET-OMat"}, "values": {"band_gap_eV": 2.7, "gap_type": "indirect", "valence_top_at": "Γ", "conduction_bottom_at": "zone-boundary point k = (0, 1, 0)", "least_direct_gap_eV": 2.79, "least_direct_gap_at": "zone-boundary point k = (0, 1, 0)", "band_gap_with_spin_orbit_eV": 2.54, "least_direct_gap_with_spin_orbit_eV": 2.64}, "ground_state": {"method": "r²SCAN+rVV10", "program": "dft", "energy_above_hull_meV_per_atom": 0, "band_gap_eV": 2.31, "band_gap_with_spin_orbit_eV": 2.19, "magnetic_order": "none"}, "run_times": {"this_property": ["HSE06 single point with band energies (12 atoms, 3×3×3 k-mesh, bands at 6 k-points): 31 s on 32 vCPUs (Intel Xeon).", "HSE06 single point (12 atoms, 8 k-points): 27 s on 16 vCPUs (Intel Xeon).", "HSE06+SOC single point (12 atoms, 8 k-points): 55 s on 16 vCPUs (AMD EPYC).", "Together these used 38 vCPU-minutes."]}}